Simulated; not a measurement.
{"formula": "ZnGe0.5Si0.5P2", "space_group": "I-42d", "property": "random alloy", "of": {"alloy": "ZnGe1-xSixP2", "x": 0.5}, "method": {"name": "r²SCAN on a special quasirandom cell of 128 atoms, at 0 K and without the entropy of mixing; the gap is HSE06's without spin–orbit coupling, self-consistent on one k-point, plus what a dense mesh adds in the end members, and with degenerate band edges averaged", "program": "The DFT code, and icet 4.0 for the arrangement", "known_error": "In our tests on 14 alloys of tetrahedral semiconductors, the gap (with spin–orbit coupling, where that was calculated) was on average 0.2 eV narrower than the measured one (mostly at low temperature); outside the nitrides the bowing was on average 0.1 eV off, and usually too small; and six alloys' interaction parameters lay on average 0.03 eV from those fitted to phase diagrams, usually above."}, "notes": ["The distances are means over each shared site's 4 nearest atoms.", "The formation energy is relative to hcp Zn, diamond Ge, diamond Si and black P (measured enthalpies usually start from red P or else from white P, which lies higher).", "Coordinates of k are in the reciprocal axes of the conventional cell."], "caution": "Some of these results are doubtful; see the notes after them.", "values": {"band_gap_eV": 1.96, "band_gap_with_spin_orbit_eV": 1.95, "gap_type": null, "valence_top_at": "Γ", "conduction_bottom_at": "near k = (0.14, 0, 1)", "least_direct_gap_eV": 2.0, "bowing_at_this_x_eV": 0.08, "end_members_gaps_in_this_structure_eV": {"ZnGeP2": 1.89, "ZnSiP2": 1.98}, "mixing_energy_meV_per_atom": 1.3, "interaction_parameter_eV_per_shared_site": 0.021, "formation_energy_eV_per_atom": -0.346, "density_g_per_cm3": 3.8, "volume_Å3_per_atom": 19.4, "volume_above_vegards_law_percent": 0.0, "mean_nearest_neighbour_distances_Å": {"Ge–P": 2.33, "Si–P": 2.26}}, "structure": {"cell": {"a": 5.412, "c": 10.596}, "sites": [["Zn", "4a", 0, 0, 0], [{"Ge": 0.5, "Si": 0.5}, "4b", 0, 0, 0.5], ["P", "8d", 0.2605, 0.25, 0.125]], "relaxed_in": "r²SCAN", "starting_structure": "one between the relaxed ZnGeP2 and ZnSiP2, both begun in the structure of ZnGeP2, which is a measured one from the Crystallography Open Database"}, "ground_state": {"method": "r²SCAN", "program": "dft", "energy_above_hull_meV_per_atom": 1}, "notes_on_the_results": {"notes": ["The direct and indirect gaps are too close to tell which is the smaller.", "The bowing is of the gap from Γ to near k = (0.14, 0, 1), which is 1.89 eV in ZnGeP2 and 2.07 in ZnSiP2.", "The structure is the supercell's average, in ZnGeP2's symmetry, and the atoms lie up to 0.07 Å from its sites. A learned potential took the relaxation's first steps, and DFT finished it.", "Another structure of this formula, one from OQMD in space group I-4, lies 1 meV per atom below the crystal, which counts as a tie, and has nearly the same volume."]}, "run_times": {"this_property": ["r²SCAN single point, 2 runs (8 atoms): 4 s (75 k-points, spin-polarised) and 7 s (245 k-points) on 4 vCPUs.", "r²SCAN relaxation (8 atoms, 75 k-points, 4 steps): 6 s on 4 vCPUs (AMD EPYC 9R45).", "r²SCAN single point with band energies, 2 runs (8 atoms, 75 k-points): 4 s (bands at 16 k-points) and 11 s (bands at 62 k-points) on 4 vCPUs (AMD EPYC).", "The learned potential PET-MAD, first guess at the structure, which DFT may not use (8 atoms): 19 s on 4 vCPUs (AMD EPYC).", "r²SCAN single point, 4 runs (8 atoms): from 6 s (75 k-points, spin-polarised) to 12 s (128 k-points) on 4 vCPUs (AMD EPYC), summing to 33 s.", "r²SCAN relaxation (8 atoms, 75 k-points, 4 steps): 6 s on 4 vCPUs (AMD EPYC).", "r²SCAN relaxation (128 atoms, 2×2×2 k-mesh, 4 steps): 88 s on 16 vCPUs (AMD EPYC).", "r²SCAN single point with band energies, 4 runs (8 atoms): from 6 s (75 k-points, bands at 11 k-points) to 9 s (75 k-points, bands at 61 k-points) on 4 vCPUs (AMD EPYC), summing to 28 s.", "r²SCAN single point with band energies (128 atoms, 1 k-point, bands at 9 k-points): 98 s on 16 vCPUs (AMD EPYC).", "The learned potential PET-MAD, relaxations of the shaken end members, with the choice of their supercell (128 atoms): 86 s on 4 vCPUs (AMD EPYC).", "HSE06 single point with band energies, 4 runs (8 atoms, bands at 4 k-points): from 10 s (75 k-points) to 29 s (16 k-points) on 16 vCPUs, summing to 74 s.", "icet and the learned potential PET-MAD, search for a special quasirandom structure, and its relaxation to start DFT from (128 atoms): 55 s on 4 vCPUs (AMD EPYC).", "r²SCAN+SOC single point with band energies, 2 runs (8 atoms, 16 k-points, bands at 4 k-points): 9 to 12 s each on 4 vCPUs (AMD EPYC).", "HSE06 single point with unfolded bands (128 atoms, 1 k-point, bands at 3 k-points): 25 min on 32 vCPUs (AMD EPYC).", "Together these used 15 vCPU-hours.", "Its runs, timed or not, include those on its pure end members."]}}